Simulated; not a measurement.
{"formula": "As", "space_group": "R-3m", "property": "the elastic constants, and the bulk, shear and Young's moduli", "method": {"name": "small strains, starting from the crystal as relaxed in optB86b-vdW", "program": "VASP 6.6.1", "run_in": "optB86b-vdW", "as_run": ["VASP strained the relaxed crystal, in optB86b-vdW."], "by_quantity": ["bulk modulus: optB86b-vdW, Hill's mean"], "in_general": "The cell is strained slightly along each independent direction, its atoms are relaxed, and the elastic constants are read from the stresses, in the ground state's own method and magnetic order. The moduli are Hill's means for a dense polycrystal at 0 K. They say how a perfect crystal gives at first, and nothing of when it yields or breaks. Our DFT code, VASP or ABINIT gives the forces and stresses, and our own scripts fit the constants to them. Outside our DFT code they also relax the atoms, and they correct VASP's stress for its cutoff."}, "notes": ["VASP strained the relaxed crystal, in optB86b-vdW."], "caution": "Some of these results are doubtful; see the notes after them.", "values": {"bulk_modulus_in_GPa": 49, "shear_modulus_in_GPa": 33, "Young's_modulus_in_GPa": 82}, "structure": {"cell": {"a": 3.799, "c": 10.489}, "sites": [["As", "6c", 0, 0, 0.228]], "relaxed_in": "optB86b-vdW", "starting_structure": "a measured one from the Crystallography Open Database"}, "notes_on_the_results": {"notes": ["Elastic constants in GPa (atoms relaxed under strains of about 2%, x along a and y in the plane of a and b): C₁₁ = 135, C₁₂ = 42.7, C₁₃ = 29.5, C₃₃ = 43.1, C₄₄ = 42.5, C₁₄ = −24.5.", "A polycrystal, by Hill's mean: bulk modulus 48.9 GPa, shear modulus 33.3 GPa, Young's modulus 81.5 GPa, Poisson's ratio 0.22. The crystal is so anisotropic that the mean is only a rough guide, since Reuss's and Voigt's bounds put the bulk modulus between 40.5 and 57.3 GPa and the shear modulus between 26.4 and 40.2 GPa."]}, "run_times": {"this_calculation": ["The learned potential PET-OMat, finite-difference Hessian to precondition DFT's relaxation, 4 runs (2 atoms): 7 to 8 s each on 4 vCPUs (Intel Xeon), summing to 31 s.", "VASP, optB86b-vdW relaxation in a fixed cell for the elastic constants, 4 runs (2 atoms, 22×22×22 k-mesh, 3 steps): 5.6 to 7.8 min each on 16 vCPUs, summing to 27 min.", "Together these used 7.3 vCPU-hours."]}}